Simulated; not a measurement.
{"formula": "Rb2NpBr6", "space_group": "P4/mnc", "property": "relaxed structure and formation energy", "method": {"name": "r²SCAN+U (U = 1 eV on Np)", "program": "dft", "known_error": "On 18 oxides and halides of Np and Pu in our tests, each left out of the fit of its elements' energies, it missed measured formation enthalpies by 0.04 eV per atom on average, but, partly against estimated enthalpies, it put some halides 0.05 to 0.27 too low."}, "notes": ["A learned potential took the relaxation's first steps, and DFT finished it. No distortion of lower symmetry was looked for, except any that an order of spins or orbitals brings, so the crystal may be unstable against one.", "The values with spin–orbit coupling rest on a further run, with no atom moved and the spins started along c. All the others leave it out.", "The hull is built from a list of measured and predicted phases of these elements, in the same method. Most of those were relaxed by a learned potential and then loosely by DFT, which in a few left the potential's cell as it was.", "The energies of the metals with a U, and of O₂, F₂ and Cl₂, each have a shift that is fitted to measured formation enthalpies.", "In our tests on halides, partly against estimated enthalpies, the method favoured trivalent Np too much, by up to 0.25 eV per atom, which bears on the energy above the hull.", "A label such as Br1 counts that element's sites, in the structure's order.", "The formation energy is relative to bcc Rb, Np's fitted energy and solid Br₂.", "The moments on neptunium are the spins alone, without the orbital moment, which opposes the spin and is usually as large or larger. The real moments on neptunium, and their order, may be quite different, or they may vanish.", "Neptunium has no stable isotope, so this crystal is radioactive.", "The formation energy isn't corrected for spin–orbit coupling.", "In our tests on NpO₂ and PuO₂, the gap in r²SCAN+U was 0.9 to 1.4 eV too narrow (against the measured gaps in McCleskey et al., J. Appl. Phys. 113, 013515, 2013).", "With spin–orbit coupling a gap in r²SCAN+U is usually too narrow, so it needn't be nearer the real one than the gap without.", "r²SCAN+U can choose the wrong magnetic order, or give one to a crystal that really has none."], "caution": "Some of these results are doubtful; see the notes after them.", "structure": {"cell": {"a": 7.666, "c": 11.422}, "sites": [["Rb", "4d", 0, 0.5, 0.25], ["Np", "2a", 0, 0, 0], ["Br", "4e", 0, 0, 0.2435], ["Br", "8h", 0.1992, 0.3002, 0]], "relaxed_in": "r²SCAN+U (U = 1 eV on Np)", "before_relaxation": {"source": "a guess, made by putting other elements into another crystal's structure, and relaxing or resizing it with learned potentials", "space_group": "P4/mnc", "cell": {"a": 7.644, "c": 11.403}, "sites": [["Rb", "4d", 0, 0.5, 0.25], ["Np", "2a", 0, 0, 0], ["Br", "4e", 0, 0, 0.2438], ["Br", "8h", 0.1993, 0.3002, 0]]}}, "values": {"formation_energy_eV_per_atom": -1.866, "energy_above_hull_meV_per_atom": 0, "band_gap_eV": 2.21, "gap_is_direct": true, "least_direct_gap_eV": 2.21, "density_g_per_cm3": 4.39, "volume_Å3_per_atom": 37.29, "magnetic_order": "antiferromagnetic", "kind_of_order_is_decided_in_this_method": false, "net_moment_μB_per_formula_unit": 0.0, "band_gap_with_spin_orbit_eV": 2.04, "dimensions_of_bonding": 3, "is_polar": false, "nearest_neighbours_Å": {"Np–Br": 2.76, "Rb–Br": 3.58}, "neighbours": {"Rb": "8 Br (4 at 3.58 and 4 at 3.83 Å) [distorted RbBr₈ cube; 4 more Br at 4.33 Å]", "Np": "6 Br (4 at 2.76 and 2 at 2.78 Å) [NpBr₆ octahedron]", "Br1": "1 Np at 2.78 Å and 4 Rb at 3.83 Å", "Br2": "1 Np at 2.76 Å and 2 Rb at 3.58 Å"}, "lowest_mixture_of_other_formulas": [{"formula": "Rb2NpBr5", "space_group": "Pnma", "share_of_atoms": 0.667, "formation_energy_eV_per_atom": -2.038, "structure_is_by_analogy": true}, {"formula": "RbBr3", "space_group": "Pnma", "share_of_atoms": 0.222, "formation_energy_eV_per_atom": -1.064, "structure_is_by_analogy": true}, {"formula": "NpBr3", "space_group": "P6_3/m", "share_of_atoms": 0.111, "formation_energy_eV_per_atom": -1.975, "structure_is_by_analogy": true}], "energy_above_that_mixture_meV_per_atom": -51}, "notes_on_the_results": {"notes": ["Another structure of this formula, one built by analogy with a form of Rb₂UBr₆, in space group Fm-3m, lies 6 meV per atom above the crystal.", "The relaxed crystal is itself among the listed phases, one built by analogy with a form of Rb₂UBr₆.", "The magnetic order is undecided, since the lowest states are too close to rank with confidence. The spins lie 7.7 Å or more apart and hardly couple, so they would be paramagnetic at all but the lowest temperatures.", "The gap depends on the order: in r²SCAN+U and on the same k-points, another state, with a net moment of 3.0 μB per formula unit, has a gap that is 0.10 eV narrower.", "Occupations of the f shells' natural orbitals, out of 1 for each spin, with U = 1 eV on Np: Np, majority 1.00 × 3, 0.17 × 2, 0.16, 0.00 and minority 0.10 × 2, 0.09, 0.03 × 3, 0.00. These 5f orbitals are found without spin–orbit coupling, which would mix them, so the real states are combinations of them.", "The electrons with a U may settle in several states, and this is the lowest that a search found in this cell.", "The band gap is direct, at R. The conduction bands are as low at X, to within 0.01 eV."]}, "run_times": {"relaxation_and_ground_state": ["The learned potential PET-OMat, first guess at the structure, which DFT may not use (18 atoms): 11 s on 4 vCPUs (Intel Xeon).", "r²SCAN+U single point, 10 runs (18 atoms): from 20 s (18 k-points, light settings) to 2.3 min (18 k-points, spin-polarised) on 4 vCPUs (Intel Xeon), summing to 11 min.", "r²SCAN+U single point, 3 runs (36 atoms, spin-polarised, light settings): from 26 s (9 k-points) to 59 s (8 k-points) on 16 vCPUs (Intel Xeon), summing to 2.3 min.", "r²SCAN+U search for the lowest filling of the orbitals, 2 runs (18 atoms, 4 k-points, spin-polarised, light settings): 38 s to 6.2 min each on 4 vCPUs (Intel Xeon).", "r²SCAN+U relaxation, 3 runs (18 atoms, spin-polarised): from 78 s (64 k-points, 2 steps) to 2.0 min (18 k-points, 8 steps) on 16 vCPUs (Intel Xeon), summing to 5.0 min.", "r²SCAN+U single point with band energies, 3 runs (18 atoms, spin-polarised): from 27 s (8 k-points, bands at 12 k-points) to 81 s (64 k-points, bands at 32 k-points) on 16 vCPUs (Intel Xeon), summing to 2.8 min.", "r²SCAN+U+SOC single point with band energies, 2 runs (18 atoms, 8 k-points): 4.8 min (bands at 12 k-points) and 20 min (with a search for the band edges over many further k-points) on 16 vCPUs (Intel Xeon).", "Together these used 10 vCPU-hours."]}}